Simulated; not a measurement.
{"formula": "GdCu5", "space_group": "F-43m", "property": "magnetic ground state among collinear orders", "method": {"name": "r²SCAN", "program": "dft", "known_error": "On compounds whose moments are Gd's in our tests, it told rightly whether a magnet has a net moment or is an antiferromagnet in 74 of 88, and gave a net moment to 14 of the 68 antiferromagnets. Its competing phases and elements may have used any of our builds. Put on one zero, their energies agreed within 0.13 meV per atom in nine of ten, but about one magnetic run in fifty ended in another state."}, "notes": ["The moments are spins alone, and a site's is that within a sphere whose radius is about 0.4 of its atom's shortest bond.", "r²SCAN can choose the wrong magnetic order in a metal."], "caution": "Some of these results are doubtful; see the notes after them.", "values": {"magnetic_order": "antiferromagnetic", "kind_of_order_is_decided_in_this_method": true, "net_moment_μB_per_formula_unit": 0.0, "site_moments_μB": {"Gd": [7.07, -7.07]}, "list_of_orders": [{"order": "parallel spins", "energy_meV_per_magnetic_atom": 0}, {"order": "the ground state's order (spins opposed in half of the Gd–Gd pairs at 4.95 Å and all at 7.00 Å)", "energy_meV_per_magnetic_atom": 4.7}, {"order": "spins opposed in 2/3 of the Gd–Gd pairs at 4.95 Å and none at 7.00 Å", "energy_meV_per_magnetic_atom": 6.0}, {"order": "spins opposed in 2/3 of the Gd–Gd pairs at 4.95 Å and 1/3 at 7.00 Å", "energy_meV_per_magnetic_atom": 7.0}]}, "structure": {"cell": {"a": 7.003}, "sites": [["Gd", "4a", 0, 0, 0], ["Cu", "4c", 0.25, 0.25, 0.25], ["Cu", "16e", 0.6234, 0.6234, 0.6234]], "relaxed_in": "r²SCAN", "starting_structure": "a calculated one from the Open Quantum Materials Database"}, "ground_state": {"method": "r²SCAN", "program": "dft", "energy_above_hull_meV_per_atom": 26}, "notes_on_the_results": {"notes": ["By their coarse meshes of k-points, the list's energies can be several meV off.", "The crystal lies 26 meV per atom above another structure of this formula, a measured one (COD 1524183) in space group P6/mmm.", "Spins are opposed in half of the Gd–Gd pairs at 4.95 Å and in all at 7.00 Å. The spins form alternating (111) layers, 4.0 Å apart.", "This is the lowest state found from four collinear starts. The list's distances and energies, per Gd, are from rougher runs with fewer k-points, on the structure relaxed from parallel spins. With the full k-points, and relaxed only where that promised a gain, this state lies 6.7 meV per Gd below parallel spins. Relaxing this order promised next to no gain, so its structure is the one to which the parallel start relaxed."]}}